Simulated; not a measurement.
{"material": "P2₁3 CoSi(110) on Cmcm ZrSi₂(010)", "family": "joints between two conductors", "design": {"substrate": "ZrSi2", "film": "CoSi", "fit": 1}, "method": "One abrupt interface between two stoichiometric slabs in vacuum, at 0 K, with the film strained to the substrate. Indices are on the axes of each space group's standard setting. Each crystal was relaxed beforehand in r²SCAN+rVV10 in VASP. The learned potential PET-MAD ranked its faces and endings, and with D3 chose the arrangement, and but for magnetic metals and some other magnets set the film's thinning and inner displacements and each slab's far face, which DFT holds as they are. r²SCAN+rVV10 in our DFT code (PAW, 480 eV, dipole correction) relaxed up to 6 Å on each side of the interface, and the same atoms of each slab alone, for up to three pairs of endings. The values are those of the pair with the highest work of separation less the cost of its two cuts, which is the potential's less what the bare slabs gain in DFT.", "check_against_measurements": {"summary": "The works were compared with published values for 30 pairs. The 6 pairs of solid elements, whose values rest on estimated surface energies, were 0.27 J/m² off (root mean square), but the 24 of a metal on a carbide, nitride or boride, mostly measured as liquid drops and then raised by 28% (the median by which the solid metals' calculated surface energies exceed their liquids' measured surface tensions), were 1.3 J/m² too high on average, and their differences hardly beat predicting none (1.15 against 1.26 J/m²). The work functions of 41 faces, nearly all of elements, were 0.31 eV off, and 0.11 eV too low on average. Works between other compounds, and the distance, are unchecked. About a fifth of the library was added after this comparison: most of its magnets, ordered alloys and semimetals, every crystal of over 24 atoms, and those with Pr, Nd or a noble gas.", "properties": {"work of separation": {"bar": "missed, with an error in a change of 1.18 J/m², against a bar of 0.45 and 1.44 for predicting no change", "least_change_taken_as_resolved": "1.45 J/m²"}, "contact potential": {"bar": "missed, with an error in a change of 0.41 eV, against a bar of 0.30 and 0.82 for predicting no change", "least_change_taken_as_resolved": "0.45 eV"}}}, "warnings": ["Nothing tests how far the two crystals would react in time, or whether this interface could be grown. Other faces, endings or oxygen contents can give very different values."], "caution": "Some of these results are doubtful; see the notes after them.", "substrate": {"formula": "ZrSi2", "space_group": "Cmcm", "lattice_lengths_A": [3.682, 14.811, 3.664], "face": "(010)", "cells_in_the_ending": 1, "outer_planes_before_relaxing": "Zr, Si at 0.8 Å, Si at 2.3 Å", "on_the_relaxed_bare_face": "each element's outermost atom lies at a depth of 0.0 Å for Zr and 0.3 Å for Si", "bare_work_function_eV": 3.39}, "film": {"formula": "CoSi", "space_group": "P2_13", "lattice_lengths_A": [4.376, 4.376, 4.376], "face": "(110)", "cells_in_the_ending": 1, "outer_planes_before_relaxing": "Si, CoSi at 0.6 Å, Co₂ at 1.4 Å, CoSi at 2.1 Å", "on_the_relaxed_bare_face": "each element's outermost atom lies at a depth of 0.0 Å for Si and 0.6 Å for Co", "note": "The lattice lengths are the unstrained crystal's, and the bare levels the strained film's.", "bare_work_function_eV": 5.08}, "fit": "3 cells of CoSi(110) on 6 of ZrSi₂(010), with [1-11] along [100], in 80.9 Å² and 168 atoms; the film is strained by +2.5% and −2.8% in the plane and +0.3% along its normal", "values": {"work_of_separation_J_per_m2": 3.1, "shortest_distance_across_A": 2.35, "contact_potential_eV": 1.69}, "standard_errors": {"work_of_separation_J_per_m2": 0.15, "contact_potential_eV": 0.44, "shortest_distance_across_A": 0.07}, "definitions": {"work_of_separation_J_per_m2": "The energy to part the interface into two relaxed slabs, with the film still strained.", "shortest_distance_across_A": "The shortest distance between an atom of the substrate and one of the film.", "contact_potential_eV": "The film's work function less the substrate's, on the bare faces that join.", "standard_errors": "Rough allowances for tied endings, a field in a slab, charge in r²SCAN's bands or a semimetal's gap on the k-mesh. They aren't statistical, and leave out the method's own error."}, "search": ["the learned potential PET-MAD, with D3's dispersion, relaxed 30 placings of 3 pairs of endings, and has a work of separation of 3.38 J/m² for this one", "ZrSi₂ ends, before relaxing and in one cell of its face, in Zr, Si at 0.8 Å, Si at 2.3 Å", "CoSi ends, before relaxing and in one cell of its face, in Si, CoSi at 0.6 Å, Co₂ at 1.4 Å, CoSi at 2.1 Å", "CoSi is chiral, and the search may have laid it in either hand"], "other_endings": ["in the same DFT with ZrSi₂ ending in Si, Zr at 0.8 Å, Si₂ at 2.9 Å, which ranks 0.16 J/m² behind: contact potential +0.82 eV and work of separation 2.80 J/m², with a bare work function of 4.26 eV for ZrSi₂ and Co–Si nearest across (its joined cell's furthest atom, of Si, moved 0.88 Å)", "in the same DFT with ZrSi₂ ending in Si₂, Zr at 2.1 Å, Si at 2.9 Å, which ranks 0.73 J/m² behind: contact potential −0.16 eV and work of separation 2.32 J/m², with a bare work function of 5.24 eV for ZrSi₂ and Si–Si nearest across (its joined cell's furthest atom, of Si, moved 1.25 Å; less sure, for a rearranged joined cell and a rearranged bare slab)", "another pair of endings ties with the first, in this ranking or in the potential's alone, so its values could have come first"], "bonding": "shortest distance across 2.35 Å (Co–Si, the film's atom first); contacts within 1.17 times their covalent radii and 0.7 Å of both atoms' shortest: Co–Si 3.7 per nm² at 2.35–2.64 Å, Si–Si 4.9 per nm² at 2.36–2.54 Å, Si–Zr 18.5 per nm² at 2.53–3.11 Å, Co–Zr 14.8 per nm² at 2.69–3.29 Å", "structure": {"cell_A": [[0.0, 7.364, 0.0], [-10.991, 0.0, 0.0], [0.0, 0.0, 40.32]], "symbols": "Si Si Zr Si Si Zr Si Si Zr Si Si Zr Si Si Zr Si Si Zr Si Si Zr Si Si Zr Si Si Zr Si Si Zr Si Si Zr Si Si Zr Si Si Zr Si Si Zr Si Si Zr Si Si Zr Si Si Zr Si Si Zr Si Si Zr Si Si Zr Si Si Zr Si Si Zr Si Si Zr Si Si Zr Si Co Si Co Co Co Si Si Si Co Si Co Co Co Si Si Si Co Si Co Co Co Si Si Si Co Si Co Co Co Si Si Si Co Si Co Co Co Si Si Si Co Si Co Co Co Si Si Si Co Si Co Co Co Si Si Si Co Si Co Co Co Si Si Si Co Si Co Co Co Si Si Si Co Si Co Co Co Si Si Si Co Si Co Co Co Si Si Si Co Si Co Co Co Si Si", "substrate_atoms": 72, "positions_from_the_learned_potential_A": [[-6.42, 1.84, 7.22], [-4.58, 0.0, 7.22], [-4.58, 1.84, 9.39], [-6.41, 7.36, 10.13], [-4.58, 3.68, 11.69], [-6.41, 1.84, 12.49], [-6.41, 3.68, 14.62], [-4.58, 1.84, 14.63], [-4.59, 0.02, 16.75], [-6.36, 1.83, 17.69], [-4.54, 1.83, 19.34], [-6.31, 3.77, 19.81], [-6.42, 5.52, 7.22], [-4.58, 3.68, 7.22], [-4.58, 5.52, 9.39], [-6.41, 3.68, 10.13], [-4.58, 7.36, 11.69], [-6.41, 5.52, 12.49], [-6.41, 7.36, 14.62], [-4.58, 5.52, 14.63], [-4.59, 3.65, 16.77], [-6.45, 5.55, 17.51], [-4.6, 5.55, 18.94], [-6.41, 7.34, 19.92], [-2.75, 1.84, 7.22], [-0.91, 0.0, 7.22], [-0.92, 1.84, 9.39], [-2.75, 7.36, 10.13], [-0.92, 3.68, 11.69], [-2.75, 1.84, 12.49], [-2.75, 3.68, 14.62], [-0.92, 1.84, 14.63], [-0.9, 0.01, 16.74], [-2.7, 1.85, 17.71], [-0.98, 1.8, 19.52], [-2.76, 3.8, 19.76], [-2.75, 5.52, 7.22], [-0.91, 3.68, 7.22], [-0.92, 5.52, 9.39], [-2.75, 3.68, 10.13], [-0.92, 7.36, 11.69], [-2.75, 5.52, 12.49], [-2.75, 7.36, 14.62], [-0.92, 5.52, 14.63], [-0.91, 3.67, 16.73], [-2.77, 5.5, 17.37], [-0.9, 5.51, 18.81], [-2.74, 7.19, 19.63], [-10.08, 1.84, 7.22], [-8.24, 0.0, 7.22], [-8.24, 1.84, 9.39], [-10.08, 7.36, 10.13], [-8.24, 3.68, 11.69], [-10.07, 1.84, 12.49], [-10.07, 3.68, 14.62], [-8.24, 1.84, 14.63], [-8.25, 0.05, 16.78], [-10.17, 1.84, 17.73], [-8.25, 1.87, 19.09], [-10.18, 3.77, 19.8], [-10.08, 5.52, 7.22], [-8.24, 3.68, 7.22], [-8.24, 5.52, 9.39], [-10.08, 3.68, 10.13], [-8.24, 7.36, 11.69], [-10.07, 5.52, 12.49], [-10.07, 7.36, 14.62], [-8.24, 5.52, 14.63], [-8.24, 3.65, 16.79], [-10.01, 5.54, 17.47], [-8.25, 5.54, 19.12], [-10.08, 7.34, 19.93], [-9.74, 3.73, 33.1], [-4.58, 6.96, 32.52], [-6.73, 6.18, 32.54], [-8.81, 7.0, 31.9], [-8.02, 4.5, 31.71], [-6.52, 0.64, 30.96], [-10.18, 5.35, 31.21], [-5.02, 6.23, 30.44], [-7.81, 6.21, 30.09], [-6.4, 4.5, 29.49], [-8.58, 3.78, 29.52], [-10.71, 4.5, 28.85], [-6.17, 6.96, 28.6], [-8.37, 5.53, 27.95], [-8.37, 0.4, 27.97], [-6.87, 3.77, 27.39], [-9.64, 3.77, 27.0], [-4.57, 6.96, 26.42], [-6.77, 6.23, 26.42], [-8.89, 6.95, 25.77], [-8.0, 4.51, 25.54], [-6.54, 0.62, 24.89], [-10.22, 5.33, 24.87], [-5.03, 6.21, 24.27], [-7.83, 6.19, 23.85], [-6.42, 4.48, 23.26], [-8.64, 3.84, 23.41], [-10.74, 4.51, 22.72], [-6.18, 6.92, 22.52], [-8.3, 5.39, 21.52], [-8.3, 0.33, 21.92], [-8.22, 3.03, 21.27], [-2.41, 6.18, 33.1], [-8.24, 2.05, 32.52], [-10.39, 1.28, 32.54], [-1.49, 2.09, 31.9], [-0.7, 6.96, 31.71], [-10.19, 3.09, 30.96], [-2.85, 0.44, 31.21], [-8.69, 1.32, 30.44], [-0.49, 1.3, 30.09], [-10.07, 6.95, 29.49], [-1.26, 6.23, 29.52], [-3.39, 6.95, 28.85], [-9.83, 2.05, 28.6], [-1.04, 0.62, 27.95], [-1.04, 2.86, 27.97], [-10.53, 6.22, 27.39], [-2.31, 6.23, 27.0], [-8.23, 2.05, 26.41], [-10.42, 1.31, 26.43], [-1.56, 2.04, 25.8], [-0.67, 6.97, 25.56], [-10.2, 3.08, 24.89], [-2.91, 0.4, 24.91], [-8.7, 1.31, 24.3], [-0.47, 1.31, 23.92], [-10.03, 6.97, 23.3], [-1.3, 6.27, 23.43], [-3.43, 7.0, 22.68], [-9.84, 2.03, 22.43], [-1.1, 0.56, 21.84], [-1.0, 2.87, 21.83], [-0.92, 5.65, 21.15], [-6.08, 1.27, 33.1], [-0.91, 4.51, 32.52], [-3.06, 3.73, 32.54], [-5.15, 4.54, 31.9], [-4.36, 2.05, 31.71], [-2.86, 5.54, 30.96], [-6.51, 2.9, 31.21], [-1.36, 3.77, 30.44], [-4.15, 3.75, 30.09], [-2.74, 2.04, 29.49], [-4.92, 1.32, 29.52], [-7.05, 2.04, 28.85], [-2.5, 4.51, 28.6], [-4.7, 3.08, 27.95], [-4.71, 5.31, 27.97], [-3.21, 1.31, 27.39], [-5.98, 1.32, 27.0], [-0.91, 4.51, 26.42], [-3.1, 3.77, 26.42], [-5.24, 4.5, 25.79], [-4.34, 2.06, 25.55], [-2.89, 5.54, 24.89], [-6.54, 2.86, 24.87], [-1.36, 3.79, 24.31], [-4.18, 3.81, 23.9], [-2.71, 2.1, 23.46], [-4.94, 1.31, 23.27], [-7.02, 2.01, 22.75], [-2.48, 4.54, 22.47], [-4.63, 3.14, 21.83], [-4.71, 5.4, 21.59], [-3.2, 1.52, 21.43]], "relaxed_positions_A": [[-6.42, 1.84, 7.22], [-4.58, 0.0, 7.22], [-4.58, 1.84, 9.39], [-6.41, 7.36, 10.13], [-4.58, 3.68, 11.69], [-6.41, 1.84, 12.49], [-6.41, 3.68, 14.62], [-4.58, 1.84, 14.63], [-4.59, 0.02, 16.75], [-6.34, 1.84, 17.74], [-4.52, 1.85, 19.53], [-6.32, 3.79, 19.82], [-6.42, 5.52, 7.22], [-4.58, 3.68, 7.22], [-4.58, 5.52, 9.39], [-6.41, 3.68, 10.13], [-4.58, 7.36, 11.69], [-6.41, 5.52, 12.49], [-6.41, 7.36, 14.62], [-4.58, 5.52, 14.63], [-4.59, 3.67, 16.76], [-6.46, 5.55, 17.52], [-4.6, 5.56, 18.94], [-6.39, 7.34, 19.92], [-2.75, 1.84, 7.22], [-0.91, 0.0, 7.22], [-0.92, 1.84, 9.39], [-2.75, 7.36, 10.13], [-0.92, 3.68, 11.69], [-2.75, 1.84, 12.49], [-2.75, 3.68, 14.62], [-0.92, 1.84, 14.63], [-0.9, 0.0, 16.74], [-2.73, 1.84, 17.76], [-0.99, 1.8, 19.6], [-2.74, 3.82, 19.8], [-2.75, 5.52, 7.22], [-0.91, 3.68, 7.22], [-0.92, 5.52, 9.39], [-2.75, 3.68, 10.13], [-0.92, 7.36, 11.69], [-2.75, 5.52, 12.49], [-2.75, 7.36, 14.62], [-0.92, 5.52, 14.63], [-0.91, 3.67, 16.75], [-2.76, 5.51, 17.39], [-0.89, 5.51, 18.85], [-2.74, 7.19, 19.66], [-10.08, 1.84, 7.22], [-8.24, 0.0, 7.22], [-8.24, 1.84, 9.39], [-10.08, 7.36, 10.13], [-8.24, 3.68, 11.69], [-10.07, 1.84, 12.49], [-10.07, 3.68, 14.62], [-8.24, 1.84, 14.63], [-8.24, 0.05, 16.78], [-10.16, 1.84, 17.76], [-8.24, 1.86, 19.15], [-10.15, 3.75, 19.81], [-10.08, 5.52, 7.22], [-8.24, 3.68, 7.22], [-8.24, 5.52, 9.39], [-10.08, 3.68, 10.13], [-8.24, 7.36, 11.69], [-10.07, 5.52, 12.49], [-10.07, 7.36, 14.62], [-8.24, 5.52, 14.63], [-8.24, 3.64, 16.79], [-10.0, 5.53, 17.49], [-8.24, 5.55, 19.15], [-10.09, 7.34, 19.91], [-9.75, 3.72, 33.19], [-4.59, 6.95, 32.61], [-6.74, 6.18, 32.62], [-8.82, 6.99, 31.99], [-8.03, 4.5, 31.8], [-6.53, 0.63, 31.05], [-10.19, 5.34, 31.3], [-5.03, 6.22, 30.53], [-7.83, 6.2, 30.17], [-6.42, 4.49, 29.58], [-8.6, 3.77, 29.61], [-10.73, 4.49, 28.94], [-6.18, 6.95, 28.69], [-8.38, 5.52, 28.04], [-8.38, 0.39, 28.06], [-6.88, 3.76, 27.48], [-9.65, 3.76, 27.09], [-4.57, 6.95, 26.49], [-6.78, 6.21, 26.49], [-8.9, 6.94, 25.85], [-8.02, 4.49, 25.6], [-6.54, 0.6, 24.95], [-10.23, 5.32, 24.95], [-5.04, 6.2, 24.35], [-7.84, 6.19, 23.91], [-6.44, 4.45, 23.24], [-8.67, 3.85, 23.5], [-10.77, 4.51, 22.78], [-6.18, 6.87, 22.56], [-8.27, 5.41, 21.5], [-8.31, 0.32, 21.94], [-8.19, 3.09, 21.37], [-2.42, 6.17, 33.19], [-8.25, 2.04, 32.61], [-10.4, 1.27, 32.62], [-1.5, 2.08, 31.99], [-0.71, 6.95, 31.8], [-10.2, 3.08, 31.05], [-2.86, 0.43, 31.3], [-8.7, 1.31, 30.53], [-0.5, 1.29, 30.17], [-10.08, 6.94, 29.58], [-1.27, 6.22, 29.61], [-3.4, 6.95, 28.94], [-9.84, 2.04, 28.69], [-1.05, 0.61, 28.04], [-1.06, 2.85, 28.06], [-10.55, 6.22, 27.48], [-2.32, 6.22, 27.09], [-8.23, 2.04, 26.49], [-10.43, 1.3, 26.51], [-1.56, 2.03, 25.89], [-0.69, 6.95, 25.63], [-10.21, 3.06, 24.97], [-2.91, 0.39, 24.98], [-8.71, 1.3, 24.36], [-0.46, 1.29, 23.99], [-10.03, 6.96, 23.34], [-1.3, 6.26, 23.5], [-3.44, 6.97, 22.74], [-9.82, 2.02, 22.47], [-1.06, 0.56, 21.89], [-0.98, 2.87, 21.89], [-0.9, 5.67, 21.2], [-6.09, 1.26, 33.19], [-0.93, 4.5, 32.61], [-3.08, 3.72, 32.62], [-5.16, 4.53, 31.99], [-4.37, 2.04, 31.8], [-2.87, 5.54, 31.05], [-6.53, 2.89, 31.3], [-1.37, 3.76, 30.53], [-4.16, 3.74, 30.17], [-2.75, 2.03, 29.58], [-4.93, 1.31, 29.61], [-7.06, 2.04, 28.94], [-2.52, 4.5, 28.69], [-4.72, 3.07, 28.04], [-4.72, 5.3, 28.06], [-3.22, 1.31, 27.48], [-5.99, 1.31, 27.09], [-0.91, 4.5, 26.5], [-3.11, 3.75, 26.49], [-5.25, 4.49, 25.86], [-4.37, 2.05, 25.61], [-2.91, 5.52, 24.94], [-6.54, 2.85, 24.92], [-1.37, 3.78, 24.38], [-4.2, 3.79, 23.95], [-2.7, 2.09, 23.54], [-4.94, 1.29, 23.35], [-7.02, 1.97, 22.8], [-2.47, 4.51, 22.5], [-4.65, 3.1, 21.85], [-4.68, 5.37, 21.63], [-3.15, 1.5, 21.52]], "largest_force_eV_per_A": 0.03}, "notes_on_the_results": {"warnings": ["The joined cell has rearranged, moving an atom of Si in CoSi by 1.5 Å, and another search could end elsewhere."]}, "run_times": ["structure search with the learned potential PET-MAD and D3 (168 atoms): 284 s on 16 vCPUs (Intel Xeon).", "r²SCAN+rVV10 relaxation of a slab in our DFT code, 7 runs (72 to 168 atoms): 92 to 1,042 s each on 16 vCPUs (Intel Xeon).", "r²SCAN+rVV10 single point of a slab in our DFT code, 7 runs (72 to 168 atoms): 45 to 413 s each on 16 vCPUs (AMD EPYC, Intel Xeon)."]}